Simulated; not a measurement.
{"formula": "Er5Mo2O12", "space_group": "C2", "property": "refractive index and optical absorption", "method": {"name": "r²SCAN+U by independent particles, moved to HSE06's gap, without excitons, local fields, phonons or spin–orbit coupling", "program": "our DFT code", "known_error": "We have no test on magnets or with 4f electrons held in the core, and in our tests on 54 other crystals with direct gaps over 1.2 eV, it missed the refractive index measured below the gap by 3% on average."}, "notes": ["In a magnet one shift for all transitions is crude, and those within an ion's own shell, which colour many such crystals, are missing. The 4f electrons of Er are held in the core, so every transition from or to them is missing, and the real crystal can absorb light below these onsets.", "The onsets share the error of HSE06's gap. In our one test on a magnet of a 4d or 5d metal HSE06's gap was about 2 eV wider than the measured one, and in 44 magnetic insulators of 3d metals it missed by 0.7 eV on average.", "The remaining notes are on the crystal's structure and ground state.", "Er is calculated as trivalent, with its 4f electrons held in the core, so their moment and levels are left out. Its PAW file is pslibrary's, regenerated with an added f projector that was set by agreement with VASP.", "The gap in r²SCAN+U may be too narrow, but a U on Mo or W can also open a gap in a crystal that is really a metal.", "r²SCAN+U can choose the wrong magnetic order, or give one to a crystal that really has none.", "A U can give moments to a compound with one d electron that really has none, as it does the metal SrVO₃, and VO₂, whose ions really pair.", "With a U, an order of the d orbitals can distort a crystal far more than it really does."], "caution": "Some of these results are doubtful; see the notes after them.", "structure": {"cell": {"a": 12.12, "b": 5.702, "c": 7.407, "beta": 107.99}, "sites": [["Er", "2a", 0, 0, 0], ["Er", "4c", 0.1862, 0.4955, 0.3214], ["Er", "4c", 0.1958, 0.4996, 0.8615], ["Mo", "2b", 0, 0.2054, 0.5], ["Mo", "2b", 0, 0.7613, 0.5], ["O", "4c", 0.0003, 0.4869, 0.6861], ["O", "4c", 0.0014, 0.9852, 0.2955], ["O", "4c", 0.1531, 0.2496, 0.0718], ["O", "4c", 0.1559, 0.7452, 0.0761], ["O", "4c", 0.1607, 0.2504, 0.5838], ["O", "4c", 0.1701, 0.7328, 0.5855]], "relaxed_in": "r²SCAN+U (U = 2.7 eV on Mo)", "starting_structure": "a calculated one from the Materials Project"}, "values": {"refractive_index_at_long_wavelengths": 2.22, "electronic_permittivity": 4.92, "refractive_index_at_589_nm": 2.59, "refractive_index_at_589_nm_by_polarisation": {"along c": 2.14, "nearly perpendicular to the bc plane": 2.35, "at 3° from b": 3.16}, "birefringence_at_long_wavelengths": 0.237, "birefringence_at_589_nm": 1.019, "abbe_number": null, "onset_of_direct_absorption_at_1_per_μm_eV": 1.71, "onset_above_band_gap_eV": 0.22, "onset_of_direct_absorption_at_10_per_μm_eV": 3.61, "direct_absorption_at_589_nm_per_μm": 3.0, "efficiency_of_an_ideal_solar_cell_0.5_μm_thick_by_direct_absorption_percent": 12.0}, "ground_state": {"method": "r²SCAN+U", "program": "our DFT code", "energy_above_hull_meV_per_atom": 0, "magnetic_order_without_4f_moments": "antiferromagnetic"}, "notes_on_the_results": {"notes": ["Every transition is moved up by 0.16 eV, which makes the least direct gap 1.51 eV, as in HSE06. That is also its band gap, to within 0.02 eV.", "The transition across r²SCAN+U's least direct gap is forbidden or nearly so: its Kane energy 2|p|²/m is under 0.01 eV. The first transition at that point whose mean Kane energy is 1 eV or more lies 2.12 eV higher.", "Some polarisation reaches 1 per μm at 1.70 eV, and each has done so by 2.29 eV. But they don't all reach it at once until 3.47 eV.", "Up to 9 eV, the mean ε₂, smoothed by 0.1 eV, has peaks of 0.89 at 2.2 eV and 5.3 at 4.2 eV.", "Light of 589 nm lies above the direct gap, so the index there is the real part of a complex one, which we haven't tested and which can change fast with the wavelength. The mean index doesn't rise from 656 nm to 486, where it is 2.33 and 2.31, so it has no Abbe number.", "Sunlight (AM1.5G) offers 29.4 mA/cm² above the band gap of 1.49 eV, of which a film 500 nm thick on a mirror, with no reflection at its front, absorbs 11.2. With only the radiative loss of a perfect absorber with that gap, a film's efficiency would be 12.0%.", "HSE06 can hold up moments and open a false gap in a compound of a 4d or 5d metal that is really a metal, as many ruthenates and molybdates are.", "The remaining notes are on the crystal's structure and ground state.", "The crystal's relaxation began in space group C2/m with 19 atoms in the primitive cell, and didn't keep that symmetry."]}, "run_times": {"this_property": ["Our DFT code, HSE06 single point with band energies, 2 runs (38 atoms, 18 k-points, bands at 6 k-points, spin-polarised): 16 to 17 min each on 32 vCPUs (AMD EPYC).", "Our DFT code, PBEsol+U single point, 2 runs (38 atoms, 8 k-points, spin-polarised): 58 to 71 s each on 4 vCPUs (AMD EPYC).", "Our DFT code, PBEsol+U search for the lowest filling of the orbitals (38 atoms, 8 k-points, spin-polarised, light settings): 3.5 min on 4 vCPUs (AMD EPYC).", "Our DFT code, r²SCAN+U single point with independent-particle optics (38 atoms, 200 k-points, 332 bands, k·p interpolation between the k-points, spin-polarised): 9.3 min on 32 vCPUs (AMD EPYC).", "Our DFT code, r²SCAN+U single point with independent-particle optics (38 atoms, 200 k-points, 1 k-point for the optics, 118 empty bands, spin-polarised): 30 min on 16 vCPUs (AMD EPYC).", "Together these used 31 vCPU-hours."]}}